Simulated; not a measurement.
{"series": "Core levels after adsorption of the hydrides of group 15 on amorphous HfO₂ with 6.7 OH per nm²", "what_changes": "the element", "about": "These values are gathered from the members' own records, and the series may have further members that aren't given here. A pair of members is compared in the methods that have both. The methods disagree on it if two put it in opposite orders, each by more than any stated margin, and it's otherwise too close to tell if one is within that margin. Signs are counted likewise. A percentage is null where the mean size is within the margin. Agreement between methods doesn't show that they're right.", "quantities": [{"quantity": "shift of the named atom's line from the free molecule's, in eV", "methods_and_checks": ["Plane-wave PAW DFT in VASP 6.6.1, as the difference of total energies with and without a core hole, corrected on a surface for the hole's periodic images. Each functional takes the same structure, which r²SCAN+rVV10 in our DFT code relaxed, mostly from a learned potential's proposal. Each element's binding energies are tied to one measured line, so the functionals' agreement on their size shows little, and it's their changes between members that test them. The runs have a frozen core, and on our test molecules r²SCAN's 2p shifts of Al, Si, P and S were on average 6 to 7% larger than all-electron PySCF's, by up to 0.6 eV, and some metals' were off by as large a share or more. A small shift whose initial- and final-state parts nearly cancel can be off by a larger one. A member with unlike atoms of an element gives the sort that its note names. Unless the quantity names an element, that atom can be of another element from one member to the next, as the one that binds comes first. Outside metals each face has its own zero, its vacuum level, so a change of binding energy between faces includes that of their potentials, and spectra wouldn't show it as it stands. Members can differ in their site and coverage, and their own records have the known errors."], "members": [{"member": "NH3", "note": "1s of N in NH3, bonded to 3 H, and to Hf of the surface; counted from free NH3's N bonded to 3 H; its sort is unchecked against measurements", "r²SCAN": -0.34, "HSE06": -0.29, "PBEsol": -0.46}, {"member": "PH3", "note": "2p3/2 of P in PH3, bonded to 3 H, and to Hf of the surface; counted from free PH3's P bonded to 3 H; its sort is unchecked against measurements", "r²SCAN": -1.04, "HSE06": -0.97, "PBEsol": -1.17}, {"member": "AsH3", "note": "3d5/2 of As in AsH3, bonded to 3 H, and to Hf of the surface; counted from free AsH3's As bonded to 3 H; its sort is unchecked against measurements", "r²SCAN": -1.16, "HSE06": -1.1, "PBEsol": -1.29}], "agreement": {"margin": 0.1, "all methods": {"on_each_member's_sign": {"agree": 3, "disagree": 0}, "on_each_pair's_order": {"agree": 3, "disagree": 0}}, "HSE06 against r²SCAN": {"on_each_member's_sign": {"agree": 3, "disagree": 0}, "on_each_pair's_order": {"agree": 3, "disagree": 0}, "mean_difference": 0.06, "mean_absolute_difference_as_percent_of_the_mean_size": 7.1, "mean_absolute_difference_in_changes_between_members_as_percent_of_their_mean_size": 2.4}, "PBEsol against r²SCAN": {"on_each_member's_sign": {"agree": 3, "disagree": 0}, "on_each_pair's_order": {"agree": 3, "disagree": 0}, "mean_difference": -0.127, "mean_absolute_difference_as_percent_of_the_mean_size": 15.0, "mean_absolute_difference_in_changes_between_members_as_percent_of_their_mean_size": 1.2}}}, {"quantity": "shift from the substrate's own line, of a surface atom that the species has changed, in eV", "methods_and_checks": ["Plane-wave PAW DFT in VASP 6.6.1, as the difference of total energies with and without a core hole, corrected on a surface for the hole's periodic images. Each functional takes the same structure, which r²SCAN+rVV10 in our DFT code relaxed, mostly from a learned potential's proposal. Each element's binding energies are tied to one measured line, so the functionals' agreement on their size shows little, and it's their changes between members that test them. The runs have a frozen core, and on our test molecules r²SCAN's 2p shifts of Al, Si, P and S were on average 6 to 7% larger than all-electron PySCF's, by up to 0.6 eV, and some metals' were off by as large a share or more. A small shift whose initial- and final-state parts nearly cancel can be off by a larger one. A member with unlike atoms of an element gives the sort that its note names. Unless the quantity names an element, that atom can be of another element from one member to the next, as the one that binds comes first. Outside metals each face has its own zero, its vacuum level, so a change of binding energy between faces includes that of their potentials, and spectra wouldn't show it as it stands. Members can differ in their site and coverage, and their own records have the known errors."], "members": [{"member": "NH3", "note": "4f7/2 of surface Hf bonded to 6 O, and to N of the species; its sort is unchecked against measurements", "r²SCAN": 0.24, "HSE06": 0.25, "PBEsol": 0.22}, {"member": "PH3", "note": "4f7/2 of surface Hf bonded to 6 O, and to P of the species; its sort is unchecked against measurements", "r²SCAN": 0.23, "HSE06": 0.24, "PBEsol": 0.21}, {"member": "AsH3", "note": "4f7/2 of surface Hf bonded to 6 O, and to As of the species; its sort is unchecked against measurements", "r²SCAN": 0.24, "HSE06": 0.25, "PBEsol": 0.22}], "agreement": {"margin": 0.1, "all methods": {"on_each_member's_sign": {"agree": 3, "disagree": 0}, "on_each_pair's_order": {"agree": 0, "disagree": 0, "too_close_to_tell": 3}}, "HSE06 against r²SCAN": {"on_each_member's_sign": {"agree": 3, "disagree": 0}, "on_each_pair's_order": {"agree": 0, "disagree": 0, "too_close_to_tell": 3}, "mean_difference": 0.01, "mean_absolute_difference_as_percent_of_the_mean_size": 4.2, "mean_absolute_difference_in_changes_between_members_as_percent_of_their_mean_size": null}, "PBEsol against r²SCAN": {"on_each_member's_sign": {"agree": 3, "disagree": 0}, "on_each_pair's_order": {"agree": 0, "disagree": 0, "too_close_to_tell": 3}, "mean_difference": -0.02, "mean_absolute_difference_as_percent_of_the_mean_size": 8.5, "mean_absolute_difference_in_changes_between_members_as_percent_of_their_mean_size": null}}}]}